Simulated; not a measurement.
{"formula": "Rb4Au7Sn2", "space_group": "R-3m", "property": "surface energy and work function", "of": {"face": "(1 0 -1 1)", "terminations": ["RbAu, with 2 Au at 0.13 Å beneath it as cut", "Au, with RbAu at 1.11 Å beneath it as cut"]}, "method": {"name": "r²SCAN on a slab", "program": "dft", "known_error": "In our r²SCAN tests, work functions were 0.2 eV too low on average and up to 0.7 (37 faces of 16 crystals), and five elements' mean surface energies within 21% of measurement; compounds' are untested."}, "notes": ["The surface stress is rough: in our test on one face of a metal, it went from 0.8 to 1.9 N/m with the mesh and the thickness.", "The cut breaks 19.1 Rb–Au (3.61 to 3.99 Å), 10.3 Au–Au (2.76 to 2.78 Å), 4.4 Rb–Rb (4.09 to 4.14 Å) and 2.9 Rb–Sn (4.04 Å) bonds per nm², for the two new faces together.", "The slab's two sides differ, so its energy and stress are their means, and any pair of numbers is in the order of the terminations.", "The slab is bare and stoichiometric. A learned potential (PET-OMat) chose its cut and starting positions, from which r²SCAN relaxed it, with its middle held. A reconstruction may have been missed, and no other thickness was tried.", "The values leave out spin–orbit coupling."], "caution": "Some of these results are doubtful; see the notes after them.", "structure": {"cell": {"a": 6.851, "c": 29.184}, "sites": [["Rb", "6c", 0, 0, 0.1877], ["Rb", "6c", 0, 0, 0.3157], ["Au", "3a", 0, 0, 0], ["Au", "18h", 0.1355, 0.8645, 0.077], ["Sn", "6c", 0, 0, 0.4502]], "relaxed_in": "r²SCAN", "starting_structure": "a measured one from the Crystallography Open Database", "slab": {"atoms": 26, "thickness_A": 11.6, "surface_cell": {"a": 6.85, "b": 10.5, "gamma": 109.0}}}, "values": {"mean_surface_energy_J_per_m2": 0.45, "work_function_eV": [2.57, 3.32], "mean_tensile_surface_stress_averaged_over_directions_N_per_m": 0.1, "outer_atoms_move_out_from_slab_middle_A": [{"Rb": 0.03, "Au": -0.43}, {"Au": -0.42}]}, "ground_state": {"method": "r²SCAN", "program": "dft", "energy_above_hull_meV_per_atom": 0, "magnetic_order": "none"}, "notes_on_the_results": {"notes": ["Relaxing forms new Au–Au bonds of 2.84 Å in place of severed ones.", "It moves Au atoms by up to 1.5 Å, so the values are of a face that has rearranged, and may no longer end as it was cut.", "Another cut of this face gives 0.48 J/m²."]}, "run_times": {"this_property": ["The learned potential PET-OMat, first guess at the structure, which DFT may not use (13 atoms): 11 s on 4 vCPUs (Intel Xeon).", "The learned potential PET-OMat, screening and relaxations of candidate slabs, 3 runs (at most 112 atoms): from 54 s (1 face) to 9.9 min (13 faces) on 16 vCPUs (AMD EPYC), summing to 12 min.", "r²SCAN relaxation in a fixed cell, 4 runs (cell with vacuum): from 20 s (26 atoms, 36 k-points, 5 steps) to 4.3 min (52 atoms, 12 k-points, 11 steps) on 16 vCPUs (AMD EPYC), summing to 8.8 min.", "r²SCAN single point, 8 runs: from 16 s (26 atoms, 64 k-points, cell with vacuum) to 2.4 min (52 atoms, 24 k-points, cell with vacuum) on 16 vCPUs (AMD EPYC), summing to 9.1 min.", "Together these used 8.1 vCPU-hours.", "These runs were for 4 cuts of its faces together."]}}